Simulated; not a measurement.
{"formula": "Sc5Ru4Pb", "space_group": "P4/mmm", "property": "electric field gradients and quadrupole couplings", "method": {"name": "r²SCAN", "program": "dft", "known_error": "In our tests on 74 crystals, 83 quadrupole couplings of various elements lay typically 10% from the measured ones, and within 25% four times in five, though small ones can be far off."}, "notes": ["The gradients are for atoms at rest. Vzz is the tensor's principal value of largest size. A coupling is the size of eQVzz/h, for the isotope's tabulated quadrupole moment Q (Stone, IAEA, INDC(NDS)-0833, 2021). A site's number counts its element's sites in the structure's order.", "Spin–orbit coupling is left out, which can move the gradients at and beside Pb. In our tests it moved some heavy elements' by next to nothing, and Bi's in Bi₂Se₃ by over half.", "We haven't compared a gradient at Pb with measurement, so the known error doesn't cover it."], "caution": "Some of these results are doubtful; see the notes after them.", "structure": {"cell": {"a": 3.254, "c": 16.859}, "sites": [["Sc", "1a", 0, 0, 0], ["Sc", "2g", 0, 0, 0.1849], ["Sc", "2g", 0, 0, 0.3672], ["Ru", "2h", 0.5, 0.5, 0.0942], ["Ru", "2h", 0.5, 0.5, 0.284], ["Pb", "1d", 0.5, 0.5, 0.5]], "relaxed_in": "r²SCAN", "starting_structure": "a calculated one from the Open Quantum Materials Database"}, "values": {"sites": {"Sc1": {"Vzz_1e21_V_per_m2": 0.63, "asymmetry": 0.0, "Vzz_axis": "along c (towards a neighbouring Sc)", "isotope": "45Sc", "quadrupole_coupling_size_MHz": 3.36, "highest_NQR_line_MHz": 0.72}, "Sc2": {"Vzz_1e21_V_per_m2": -0.04}, "Sc3": {"Vzz_1e21_V_per_m2": 1.84, "asymmetry": 0.0, "Vzz_axis": "along c", "isotope": "45Sc", "quadrupole_coupling_size_MHz": 9.78, "highest_NQR_line_MHz": 2.1}, "Ru1": {"Vzz_1e21_V_per_m2": -1.87, "asymmetry": 0.0, "isotope": "101Ru", "quadrupole_coupling_size_MHz": 20.8, "highest_NQR_line_MHz": 6.23}, "Ru2": {"Vzz_1e21_V_per_m2": 6.03, "asymmetry": 0.0, "isotope": "101Ru", "quadrupole_coupling_size_MHz": 67.0, "highest_NQR_line_MHz": 20.1}, "Pb": {"Vzz_1e21_V_per_m2": -20.9, "asymmetry": 0.0}}}, "ground_state": {"method": "r²SCAN", "program": "dft", "energy_above_hull_meV_per_atom": 0, "magnetic_order": "none"}, "notes_on_the_results": {"notes": ["At Sc2, a coarser mesh of k-points changes the gradient by 102%.", "At Ru1, Ru2 and Pb, a coarser mesh of k-points may change the gradient by up to a quarter, or by 0.04 × 10²¹ V/m² where it is small.", "At Sc2 the asymmetry comes out as 0.00, with Vzz along c (towards a neighbouring Sc), and 45Sc's coupling and highest NQR line as 0.193 and 0.041 MHz. Only Vzz is given as a value, and it shows only that the gradient is near zero, since in a metal so small a one may be mostly the k-mesh's noise."]}, "run_times": {"this_property": ["r²SCAN single point with electric field gradients (10 atoms, 2,352 k-points): 31 s on 16 vCPUs (Intel Xeon).", "r²SCAN single point with electric field gradients (10 atoms, 1,024 k-points): 52 s on 4 vCPUs (Intel Xeon).", "Together these used 12 vCPU-minutes."]}}